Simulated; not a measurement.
{"formula": "Ba2P2Se6", "space_group": "R-3", "property": "electric field gradients and quadrupole couplings", "method": {"name": "r²SCAN+rVV10", "program": "dft", "known_error": "In our tests on 74 crystals, 83 quadrupole couplings of various elements lay typically 10% from the measured ones, and within 25% four times in five, though small ones can be far off."}, "notes": ["The gradients are for atoms at rest. Vzz is the tensor's principal value of largest size. A coupling is the size of eQVzz/h, for the isotope's tabulated quadrupole moment Q (Stone, IAEA, INDC(NDS)-0833, 2021).", "The remaining notes are on the crystal's structure and ground state.", "The gap in r²SCAN+rVV10 is typically 20 to 30% too narrow, by our tests."], "structure": {"cell": {"a": 7.075, "c": 19.526}, "sites": [["Ba", "6c", 0, 0, 0.243], ["P", "6c", 0, 0, 0.4436], ["Se", "18f", 0.0066, 0.4781, 0.7471]], "relaxed_in": "r²SCAN+rVV10", "starting_structure": "a guess, made by putting other elements into another crystal's structure, and relaxing or resizing it with learned potentials"}, "values": {"sites": {"Ba": {"Vzz_1e21_V_per_m2": 7.22, "asymmetry": 0.0, "Vzz_axis": "along c", "isotope": "137Ba", "quadrupole_coupling_size_MHz": 41.2, "highest_NQR_line_MHz": 20.6}, "P": {"Vzz_1e21_V_per_m2": -0.73, "asymmetry": 0.0}, "Se": {"Vzz_1e21_V_per_m2": 43.5, "asymmetry": 0.09}}}, "ground_state": {"method": "r²SCAN+rVV10", "program": "dft", "energy_above_hull_meV_per_atom": 50, "magnetic_order": "none"}, "notes_on_the_results": {"notes": ["The remaining notes are on the crystal's structure and ground state.", "The crystal lies 50 meV per atom above another structure of this formula, a measured one (COD 1536191) in space group P2_1/c."]}, "run_times": {"this_property": ["r²SCAN+rVV10 single point with electric field gradients (10 atoms, 162 k-points): 62 s on 4 vCPUs (Intel Xeon)."]}}